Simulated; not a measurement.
{"formula": "BaPaPO2", "space_group": "P4mm", "property": "effective masses", "method": {"name": "r²SCAN without spin–orbit coupling or phonons, as the bare bands' conductivity masses, averaged over each edge's carriers at 300 K", "program": "The DFT code and BoltzTraP2 26.3.1"}, "notes": ["A carrier's mass is the harmonic mean over directions.", "The distance to the next band is the least at one k-point, among the states within 0.1 eV of the edge.", "A density-of-states mass gives the effective density of states at 300 K, and can lie under the conductivity mass where a band isn't parabolic.", "In reality an actinide's 5f bands are much changed by spin–orbit coupling and by correlation, which are left out, so the figures for any edge that is made of them are only a rough guide.", "Coordinates of k are in the reciprocal axes of the conventional cell.", "The remaining notes are on the crystal's structure and ground state.", "Few compounds of Pa have been made, so a missing competing phase is likelier than usual.", "Where empty 5f levels set the gap, that in r²SCAN can be far narrower than a hybrid functional's, and we haven't tested it against measurement.", "With spin–orbit coupling a gap in r²SCAN is usually too narrow, so it needn't be nearer the real one than the gap without."], "caution": "Some of these results are doubtful; see the notes after them.", "values": {"electron_mass_mₑ": 13, "electron_masses_by_direction_mₑ": {"in the ab plane": 10, "along c": 21}, "electron_density_of_states_mass_mₑ": 9.0, "effective_density_of_conduction_states_at_300_K_per_cm3": 6.8e+20, "conduction_bottom_at": "A", "distance_to_the_next_conduction_band_eV": 0.01, "hole_mass_mₑ": 0.76, "hole_masses_by_direction_mₑ": {"in the ab plane": 0.56, "along c": 2.7}, "hole_density_of_states_mass_mₑ": 1.5, "effective_density_of_valence_states_at_300_K_per_cm3": 4.4e+19, "valence_top_at": "Γ", "distance_to_the_next_valence_band_eV": 0.0}, "structure": {"cell": {"a": 4.386, "c": 5.601}, "sites": [["Ba", "1a", 0, 0, 0], ["Pa", "1b", 0.5, 0.5, 0.4008], ["P", "1b", 0.5, 0.5, 0.8847], ["O", "2c", 0.5, 0, 0.3527]], "relaxed_in": "r²SCAN", "starting_structure": "a calculated one from the Alexandria database"}, "ground_state": {"method": "r²SCAN", "program": "dft", "energy_above_hull_meV_per_atom": 39, "magnetic_order": "none"}, "notes_on_the_results": {"notes": ["Two bands meet at the valence top, to within 5 meV.", "HSE06 puts the conduction bottom near k = (0.33, 0.33, 0.4), so the electrons' masses may differ from these."], "on_the_method": {"known_error": "We have no test on bands as narrow as its electrons', whose masses depend strongly on the functional, and whose real carriers often hop as small polarons."}}, "run_times": {"this_property": ["r²SCAN single point with band energies, 6 runs (5 atoms, 96 k-points): from 10 s (bands at 60 k-points) to 22 s (bands at 320 k-points) on 4 vCPUs (Intel Xeon), summing to 94 s.", "BoltzTraP2, band interpolation and Boltzmann transport (5 atoms, 7 bands, 672 irreducible k-points): 33 s on 4 vCPUs (AMD EPYC).", "Together these used 8.5 vCPU-minutes."]}}